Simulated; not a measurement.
{"guest": "In", "face": "RhAl(110)", "about": "In in place of Rh, from the face inwards. That bears on whether it gathers at the face of a growing film of RhAl, or is buried in it. The face was cut from the crystal with a = 2.99 Å, with Al and Rh outermost.", "method": "Plane-wave PAW DFT in VASP 6.6.1, with its usual datasets at 450 eV. rev-vdW-DF2 made the structures, from the proposals of the learned potential PET-MAD. RPBE, BEEF-vdW and r²SCAN+rVV10 are single points on those, with all lengths scaled to each one's own lattice. The face is an ideal one, in a small cell with no other defect, and energies are electronic unless they say otherwise. The slab is Al36Rh36, 10.7 Å thick with its lowest 24 atoms held, in a cell of 0.76 nm² by 24.1 Å. Its k-mesh is 3×3 for structures and 4×4 shifted for energies, which are extrapolated from a Gaussian smearing of 0.2 eV, and have a dipole correction. The slab's runs have no spin, and each state was tested for a magnet from one start in rev-vdW-DF2. Against rev-vdW-DF2's, lengths are +1.1% in RPBE, +0.7% in BEEF-vdW, -0.5% in r²SCAN+rVV10. The guest is counted from InH3 less 3/2 H2, in the gas, and the atom that it replaces from solid Rh, which needn't be in equilibrium with this compound.", "search": "One Rh atom was replaced in each of 3 of its planes. At each site, PET-MAD relaxed 32 starts up to 1.5 Å off the site, and DFT the lowest one or two that stayed within 2.4 Å of it and left the other atoms on theirs. Any structure in which whole planes of the film had slid was set aside, even if lower, since these values are for the unfaulted film. The guest may be lower between the atoms, on top of the face, or where a neighbour has filled the site, none of which is sought here, and nor is any barrier.", "known_errors": ["Our check against measurements, mostly quoted ones, had only lone atoms in pure metals, with no halogen and only two on a lattice site. It added the interstitials' zero-point energies. For the deepest H's energy against the enthalpy of solution in the bulk, in 14 cases (H), rev-vdW-DF2 was off by a mean 0.11 eV (24% of their mean size), and by 21% in the changes between them, which met our mark. The first figure is 42% in RPBE, 52% in BEEF-vdW and 23% in r²SCAN+rVV10. For the face's state against the deepest, beside the enthalpy of segregation, in 15 cases (C, S, Si and H), rev-vdW-DF2 was off by a mean 0.29 eV (23% of their mean size), and by 56% in the changes between them, which missed our mark. The first figure is 25% in RPBE, 25% in BEEF-vdW and 30% in r²SCAN+rVV10. Those on a lattice site were off by 0.70 eV (50%) and 0.75 eV (79%), against measurements that we had marked beforehand as weak.", "In random samples, the differences between a case's states and tops moved by a mean 0.01 eV (1% of their mean size) and at most 0.10 eV, in 174 cases, with two more k-points each way in rev-vdW-DF2. Lone atoms' formation energies then moved by a mean 0.01 eV (1% of their mean size) and at most 0.14 eV, in 171 cases. The Bader charges' grid wasn't tested.", "Our DFT code, a second code with its own datasets, differed on the energies between states and tops by a mean 0.02 eV (1% of their mean size) and at most 0.14 eV, in 122 cases, and in r²SCAN+rVV10 by a mean 0.02 eV (1% of their mean size) and at most 0.15 eV, in 122 cases. It didn't repeat the formation energies.", "On lattice sites, a larger slab moved those differences in rev-vdW-DF2 by a mean 0.11 eV (13% of their mean size) and at most 0.53 eV, in 18 cases, and the formation energies by a mean 0.09 eV (5% of their mean size) and at most 0.59 eV, in 20 cases.", "Between the atoms, a larger slab moved those differences in rev-vdW-DF2 by a mean 0.08 eV (4% of their mean size) and at most 0.37 eV, in 9 cases, and the formation energies by a mean 0.05 eV (4% of their mean size) and at most 0.20 eV, in 9 cases.", "With three times the starts, on the same potential, 1 of 119 states and 1 of 15 tops were new or over 0.05 eV lower."], "sites": [{"site_under_the_outermost_atoms_Å": 0.2, "the_guest_lies": "beside or over the vacancy, rather than in it", "formation_energy_eV": {"rev-vdW-DF2": -1.18, "RPBE": -0.69, "BEEF-vdW": -0.94, "r²SCAN+rVV10": -1.08, "range": "0.49 eV, 50% of their mean size", "signs": "agree"}, "energy_over_that_at_4.3_Å_eV": {"rev-vdW-DF2": -3.01, "RPBE": -2.93, "BEEF-vdW": -2.96, "r²SCAN+rVV10": -3.13, "range": "0.20 eV, 7% of their mean size", "signs": "agree"}, "in_rev-vdW-DF2": {"move_off_the_site_Å": 1.01, "height_over_the_clean_face's_outermost_atoms_Å": 0.82, "nearest_neighbours_Å": {"Al": [2.85, 2.85, 2.89, 2.89, 3.36, 3.36], "Rh": [2.99, 2.99]}, "bader_charge_e": -0.01, "largest_move_of_a_film_atom_Å": 0.17, "it_and_its_neighbours_Å": "In 0.00 0.00 0.82; Al -1.56 -2.23 -0.03; Al 1.56 2.23 -0.03; Al -2.66 0.74 -0.03; Al 2.66 -0.74 -0.03; Rh -0.96 2.66 -0.15; Rh 0.96 -2.66 -0.15; Al 0.50 -1.40 -2.19; Al -0.50 1.40 -2.19"}}, {"site_under_the_outermost_atoms_Å": 2.3, "the_guest_lies": "in the site", "formation_energy_eV": {"rev-vdW-DF2": 0.87, "RPBE": 1.39, "BEEF-vdW": 1.16, "r²SCAN+rVV10": 1.07, "range": "0.52 eV, 46% of their mean size", "signs": "agree"}, "energy_over_that_at_4.3_Å_eV": {"rev-vdW-DF2": -0.96, "RPBE": -0.85, "BEEF-vdW": -0.87, "r²SCAN+rVV10": -0.98, "range": "0.13 eV, 14% of their mean size", "signs": "agree"}, "in_rev-vdW-DF2": {"move_off_the_site_Å": 0.25, "height_over_the_clean_face's_outermost_atoms_Å": -2.0, "nearest_neighbours_Å": {"Al": [2.72, 2.72, 2.74, 2.74, 2.84, 2.84, 2.91, 2.91], "Rh": [2.76, 2.76, 2.94, 2.94, 3.08, 3.08]}, "bader_charge_e": -0.09, "largest_move_of_a_film_atom_Å": 0.44, "it_and_its_neighbours_Å": "In 0.00 0.00 -2.00; Al 1.56 2.23 -2.14; Al -1.56 -2.23 -2.14; Al -2.63 0.74 -2.14; Al 2.63 -0.74 -2.14; Rh 1.94 0.69 -0.17; Rh -1.94 -0.69 -0.17; Al -0.52 1.46 -4.39; Al 0.52 -1.46 -4.39; Al 0.54 -1.51 0.43; Al -0.54 1.51 0.43; Rh -0.98 2.76 -2.25; Rh 0.98 -2.76 -2.25; Rh 1.95 0.69 -4.28; Rh -1.95 -0.69 -4.28"}}, {"site_under_the_outermost_atoms_Å": 4.3, "the_guest_lies": "in the site", "formation_energy_eV": {"rev-vdW-DF2": 1.84, "RPBE": 2.24, "BEEF-vdW": 2.02, "r²SCAN+rVV10": 2.05, "range": "0.40 eV, 20% of their mean size", "signs": "agree"}, "in_rev-vdW-DF2": {"move_off_the_site_Å": 0.11, "height_over_the_clean_face's_outermost_atoms_Å": -4.23, "nearest_neighbours_Å": {"Al": [2.71, 2.71, 2.73, 2.73, 2.77, 2.77, 2.77, 2.77], "Rh": [2.86, 2.86, 2.94, 2.94, 3.0, 3.0]}, "bader_charge_e": -0.3, "largest_move_of_a_film_atom_Å": 0.24, "it_and_its_neighbours_Å": "In 0.00 0.00 -4.23; Al -1.55 -2.23 -4.28; Al 1.55 2.23 -4.28; Al -2.63 0.75 -4.28; Al 2.63 -0.75 -4.28; Al 0.53 -1.50 -1.96; Al -0.53 1.50 -1.96; Al 0.52 -1.47 -6.52; Al -0.52 1.47 -6.52; Rh -1.96 -0.69 -2.25; Rh 1.96 0.69 -2.25; Rh 0.98 -2.77 -4.29; Rh -0.98 2.77 -4.29; Rh -1.96 -0.69 -6.39; Rh 1.96 0.69 -6.39"}}], "doubts": ["Some of these results are doubtful; see the notes after them."], "notes_on_the_results": {"doubts": ["The state at 2.3 Å isn't the lowest that was found. A structure with one of the film's atoms moved by over 1.5 Å lies 1.09 eV lower, in rev-vdW-DF2 on the structures' mesh, and such structures weren't sought for themselves."]}, "run_times": ["rev-vdW-DF2 single points on a crystal at several volumes in VASP, 2 runs (1 to 2 atoms): 361 to 419 s each on 16 vCPUs (AMD EPYC).", "RPBE single points on a crystal at several volumes in VASP, 2 runs (1 to 2 atoms): 27 to 28 s each on 16 vCPUs (AMD EPYC, Intel Xeon).", "BEEF-vdW single points on a crystal at several volumes in VASP, 2 runs (1 to 2 atoms): 242 to 402 s each on 16 vCPUs (AMD EPYC, Intel Xeon).", "r²SCAN+rVV10 single points on a crystal at several volumes in VASP, 2 runs (1 to 2 atoms): 82 to 111 s each on 16 vCPUs (AMD EPYC).", "a search with the learned potential PET-MAD, 4 runs (72 atoms): 47 to 69 s each on 16 vCPUs (AMD EPYC).", "rev-vdW-DF2 relaxation of a slab in VASP, with the learned potential PET-MAD choosing the steps, 6 runs (72 atoms): 739 to 1,335 s each on 16 vCPUs (AMD EPYC, Intel Xeon).", "rev-vdW-DF2 single point on a slab in VASP, with Bader's charges by critic2, 4 runs (72 atoms): 408 to 838 s each on 16 vCPUs (AMD EPYC, Intel Xeon).", "RPBE, BEEF-vdW and r²SCAN+rVV10 single points on a slab in VASP, 4 runs (72 atoms): 3,312 to 4,849 s each on 16 vCPUs (AMD EPYC).", "rev-vdW-DF2 test for spin in VASP, 4 runs (72 atoms): 4,291 to 9,857 s each on 16 vCPUs (AMD EPYC).", "rev-vdW-DF2 relaxation of a molecule, and its single points in four functionals, in VASP, 2 runs (2 to 4 atoms): 132 to 344 s each on 16 vCPUs (AMD EPYC)."]}